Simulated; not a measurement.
{"property": "adsorption energy", "adsorbate": "Ta(NMe2)5", "adsorbate_name": "pentakis(dimethylamido)tantalum", "adsorbate_formula": "C10H30N5Ta", "surface": "bare rutile SnO₂(110)", "series": ["Adsorption of Ta(NMe2)5 on bare oxides, changing the oxide", "Adsorption of Ta(NMe2)5 on rutile SnO₂(110), changing how the surface is ended"], "definition": "The energy of the slab with one adsorbate, less those of the relaxed clean slab and the free adsorbate, so that a negative one means binding. It has no zero-point, thermal or spin–orbit term.", "method": "Plane-wave PAW DFT, with a dipole correction and Gaussian smearing of 0.01 eV, extrapolated to none. r²SCAN+rVV10 relaxed the slabs at a cutoff of 570 eV with the Γ point. rev-vdW-DF2, RPBE-D3 and HSE06-D3 are self-consistent single points on those structures, at 510 eV. D3 is the dftd3 library's, with zero damping for RPBE and Becke–Johnson damping for HSE06. The free adsorbate is in a box, at Γ, relaxed from a conformer that the learned potential OrbMol chose. The DFT code's cutoffs are the middle of a smooth edge, and its single points have its search for lower electronic states. Its runs with the adsorbate are spin-polarised, with a free moment. This state may have a partly filled band, so it and the clean slab also had single points with a Γ-centred 3×3 mesh. Those raise its energy in r²SCAN+rVV10 by 0.10 eV (4% of the first value), and give the values here. The structures were relaxed on the first mesh, from which the levels, moments and other properties come too. The lowest few structures were ranked again on the denser mesh, which gives the other relaxed structures' energies.", "slab": "The slab was cut from the bulk crystal, with 4 trilayers, of which the lowest 2 are held. Its back is bare and relaxed. Its cell has 96 O and 48 Sn, and one adsorbate on one side, which is 0.78 per nm².", "search": "The learned potential PET-MAD with D3 and another learned potential proposed poses from 240 starts and 48 further moves. DFT took a few steps in 10 trials, and went on to relax 3. The search was for the whole molecule, and didn't look for its reactions, whose products may lie much lower. Starts were put in contact, so a barrier may lie between the gas and a structure here.", "known_errors": "Against 25 measured energies of small molecules on bare MgO, TiO₂ and ZnO, r²SCAN+rVV10 passed our check. It missed them by 0.12 eV on average (20% of their mean), always binding too strongly, and changes between like cases by 0.08 eV (23%). The other methods' errors in the energies were 9% in rev-vdW-DF2, 17% in RPBE-D3, 24% in HSE06-D3 and 19% in ωB97M-V. None of those adsorbates had Ta, so this case counts as unchecked. In 76 adsorptions of molecules on silicon and, less often, its oxide and nitride, mostly weak ones, the mean differences from our values corrected to CCSD(T) were 8% (0.05 eV) for r²SCAN+rVV10, 10% for rev-vdW-DF2, 12% for ωB97M-V, 15% for RPBE-D3 and 17% for HSE06-D3. In 70 random cases, two searches that were at least as thorough as this one differed by over 0.05 eV in five (by up to 1.2 eV, or about 50%), and in a sixth only one of them found a minimum with the molecule whole. So a lower structure is missed in a few per cent or more. In 25 cases, 1.3 to 2 times the area moved the energy by 0.02 eV on average (1%), and 0.19 at most. In 27 cases on nine crystalline faces, a slab half as thick again moved it by 0.01 eV on average (1%) and 0.08 at most, but on rutile TiO₂(110) the thickness moved it by up to 0.3 eV (12%).", "notes": ["Binding on this face changes with the number of layers. On the bare slab, split water is bound about 0.1 eV (6%) more weakly than with five or six."], "doubts": ["Some of these results are doubtful; see the notes after them."], "why_null": {"HSE06-D3": "It was run only on the first mesh, which is too coarse for this state."}, "energy_from_the_free_adsorbate_on_the_first_mesh_which_is_too_coarse_eV": {"r²SCAN+rVV10": -2.54, "rev-vdW-DF2": -2.18, "RPBE-D3": -1.9, "HSE06-D3": -2.28}, "in_r²SCAN+rVV10": {"geometry": {"about": "A bond here is a distance within 0.4 Å of the sum of two covalent radii, or 0.3 Å with H.", "binding": "Its Ta is bonded to 1 O of the surface; 1 of its N is bonded to 1 Sn of the surface.", "bonds_to_the_surface": {"adsorbate Ta (which had bonds to 5 N) to surface O (which had bonds to 2 Sn)": {"ang": [2.12], "bond_index_ICOBI": [0.54]}, "adsorbate N (which had bonds to 2 C and 1 Ta) to surface Sn (which had bonds to 5 O)": {"ang": [2.29], "bond_index_ICOBI": [0.53]}}, "height_of_its_lowest_N_over_the_outermost_O_ang": 0.97, "its_most_changed_bonds_free_and_adsorbed_ang": {"Ta–N": [[1.985, 2.457], [2.027, 2.09], [2.026, 2.065], [2.042, 2.025]], "C–N": [[1.453, 1.49], [1.453, 1.487], [1.444, 1.456], [1.444, 1.456]], "C–H": [[1.102, 1.086], [1.1, 1.086], [1.1, 1.089], [1.091, 1.1]]}, "angles_free_and_adsorbed_deg": {"at its bonded N": [[110.7, 124.6, 124.6], [97.5, 102.3, 115.8]]}, "largest_move_in_the_slab_but_for_H_ang": {"Sn": 0.3}, "shortest_distance_to_its_periodic_images_ang": 4.06}, "parts_of_the_energy_on_the_first_mesh_eV": {"straining_the_slab": 1.2, "straining_the_adsorbate": 3.04, "between_its_periodic_images_without_the_slab": -0.03, "joining_the_two_in_those_shapes": -6.75}, "rVV10's_term_within_the_whole_eV": -1.2, "bader_charges_e": {"net_on_the_adsorbate's_atoms": 0.63, "at_its_closest_bonds_before_and_after": {"adsorbate Ta (which had bonds to 5 N)": [2.64, 2.71], "surface O (which had bonds to 2 Sn)": [-1.22, -1.32], "adsorbate N (which had bonds to 2 C and 1 Ta)": [-1.25, -1.19], "surface Sn (which had bonds to 5 O)": [2.53, 2.49]}}, "dipole_of_the_free_adsorbate_debye": 0.68, "shift_of_the_vacuum_level_on_adsorption_eV": -2.3, "moments_muB": {"free_adsorbate": 0.0, "clean_slab": 0.0, "slab_with_the_adsorbate": 0.0, "of_which_on_the_adsorbate_by_hirshfeld": -0.53, "largest_on_an_atom_of_the_slab": {"Sn": 0.03}}, "other_relaxed_structures": [{"binding": "Its H is near enough to the surface's Sn for a long or partial bond.", "closest_bonds": ["adsorbate H (which had bonds to 1 C) to surface Sn (which had bonds to 5 O), 2.15 Å"], "energy_from_the_same_zero_eV": -1.73}], "structure": {"about": "In Å, from the slab's nearest atom, with z along the outward normal.", "cell_ang": [[11.709, 0.0, 0.0], [4.018, 10.997, 0.0], [0.0, 0.0, 37.0]], "adsorbate": ["Ta -3.03 -0.99 2.14", "C -1.83 1.91 1.49", "N -1.77 0.65 2.18", "C -0.60 0.71 3.05", "H -0.88 2.09 0.97", "H -2.65 1.93 0.79", "H -1.98 2.75 2.19", "H -0.57 1.67 3.59", "H 0.31 0.64 2.44", "H -0.60 -0.09 3.78", "C -0.22 -2.30 2.09", "N -1.44 -2.06 2.81", "C -1.38 -2.69 4.12", "H 0.65 -2.22 2.76", "H -0.08 -1.59 1.27", "H -0.20 -3.34 1.69", "H -2.35 -2.66 4.62", "H -0.64 -2.19 4.76", "H -1.06 -3.73 4.02", "C -4.30 -1.14 5.06", "N -3.68 -0.37 3.99", "C -3.47 0.97 4.53", "H -4.34 -2.19 4.83", "H -5.32 -0.78 5.26", "H -3.73 -1.00 5.98", "H -4.40 1.36 4.97", "H -3.13 1.67 3.78", "H -2.73 0.94 5.34", "C -5.01 1.71 1.72", "N -4.67 0.44 1.02", "C -5.87 -0.39 1.28", "H -4.25 2.48 1.60", "H -5.15 1.51 2.78", "H -5.94 2.14 1.33", "H -6.79 0.09 0.90", "H -5.77 -1.41 0.90", "H -6.02 -0.45 2.36", "C -5.44 -3.03 2.96", "N -4.11 -2.75 2.47", "C -3.47 -4.02 2.19", "H -6.04 -3.44 2.13", "H -5.94 -2.15 3.34", "H -5.43 -3.79 3.75", "H -4.16 -4.67 1.64", "H -2.56 -3.90 1.60", "H -3.20 -4.53 3.12"], "nearest_atoms_of_the_slab": ["O 0.00 0.00 0.00", "O -2.74 -1.64 0.14", "O -6.55 3.73 0.03", "O -5.32 -3.60 0.00", "Sn -4.56 0.86 -1.23", "O -6.64 1.01 -1.29", "O -2.49 0.80 -1.36", "O -5.18 -1.10 -1.46", "O -3.96 2.86 -1.15", "O 0.08 2.65 -1.28", "Sn -1.96 2.76 -1.53", "O -0.16 -2.63 -1.20", "Sn -7.20 -0.92 -1.57", "O -2.75 -4.44 -1.14", "Sn -1.30 -0.87 -1.22", "O -9.12 1.85 0.05", "Sn -3.99 -2.76 -1.20", "Sn -7.81 2.75 -1.16", "Sn 1.31 0.94 -1.17", "O -7.80 -2.86 -1.27", "O -9.22 -0.81 -1.21", "O -1.35 4.69 -1.15", "O -3.89 5.53 0.06", "Sn -0.72 -4.59 -1.53", "Sn -6.61 -4.59 -1.16", "Sn -5.18 4.58 -1.13", "O 1.31 -4.66 -1.24", "Sn 1.88 -2.73 -1.55"]}}, "orbital_levels_from_the_vacuum_eV": {"about": "A thin slab's edges differ from a thick crystal's, and may be those of either face. An empty level within 1.2 eV of the vacuum is left out.", "r²SCAN+rVV10": {"clean_slab_over_the_whole_zone": {"highest_filled": -7.83, "lowest_empty": -6.4}, "free_adsorbate": {"highest_filled": -4.47}, "with_the_adsorbate_on_the_mesh": {"highest_filled": -4.31, "lowest_empty": -4.26, "shares_of_those_on_the_adsorbate": [0.45, 0.56]}}, "HSE06": {"clean_slab_over_the_whole_zone": {"highest_filled": -8.64, "lowest_empty": -6.22}, "free_adsorbate": {"highest_filled": -5.08}, "with_the_adsorbate_on_the_mesh": {"highest_filled": -4.61, "lowest_empty": -4.54, "shares_of_those_on_the_adsorbate": [0.6, 0.39]}}}, "notes_on_the_results": {"doubts": ["In HSE06, the DFT code gave the warning gap_may_close for the slab with the adsorbate.", "It counts as whole, but has 1 Ta–N bond stretched by over 18%, and so has gone part of the way to a reaction.", "With the adsorbate the slab has little or no gap in r²SCAN+rVV10, so the energy may depend more than usual on the cell, the mesh and the functional."]}, "runs_below": "They are those on the slab with its adsorbate, and any that ran out of memory. The references' had like inputs, and are left out with their warnings. The first steps were stopped after six on purpose, which the DFT code can call a failure.", "run_times": ["run in the DFT code that needed more memory, 2 runs: 96 to 679 s each on 8 vCPUs (AMD EPYC, Intel Xeon).", "relaxations with a learned potential, and not DFT (190 atoms): 87 s on one shared H100.", "search for poses with the learned potential PET-MAD-S 1.6.0 and D3 (190 atoms): 3,471 s on 16 vCPUs (AMD EPYC).", "r²SCAN+rVV10 first steps from several poses in the DFT code, 3 runs (190 atoms): 302 to 1,326 s each on 8 vCPUs (AMD EPYC, Intel Xeon).", "r²SCAN+rVV10 relaxation, 3 runs (190 atoms): 337 to 940 s each on 8 vCPUs (AMD EPYC, Intel Xeon).", "r²SCAN+rVV10 single point, 4 runs (190 atoms): 532 to 1,238 s each on 16 vCPUs (AMD EPYC, Intel Xeon).", "r²SCAN+rVV10 relaxation (190 atoms): 447 s on 16 vCPUs (AMD EPYC).", "rev-vdW-DF2 and RPBE single points (190 atoms): 433 s on 16 vCPUs (Intel Xeon).", "HSE06 single point (190 atoms): 2,501 s on 16 vCPUs (Intel Xeon).", "r²SCAN+rVV10 single point (190 atoms): 444 s on 32 vCPUs (AMD EPYC).", "rev-vdW-DF2 single point (190 atoms): 660 s on 32 vCPUs (Intel Xeon).", "RPBE single point (190 atoms): 234 s on 32 vCPUs (AMD EPYC)."]}